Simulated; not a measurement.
{"material": "amorphous SiO₂/largely crystalline HfO₂ with an oxide layer of 50% Mg and 50% Nb, at 10.9×10¹⁴ cations/cm²", "family": "thinner and thicker dipole layers between amorphous silica and largely crystalline hafnia", "design": {"dopant": "Mg", "codopant": "Nb", "share": 50, "cations": 12}, "added_cations_1e14_per_cm2": {"Mg": 5.44, "Nb": 5.44}, "method": "Learned potentials made this structure. NEP89 quenched the two films, and PET-MAD relaxed them, and then, with every mass set to 25 u, melted the middle of the stack at 5000 K, held it at 3200 K for 4.5 ps, cooled it to 1400 K in 9 ps and then to 100 K, and relaxed it. r²SCAN at 500 eV (PAW, Γ point, dipole correction) then relaxed it for up to 12 steps, towards 0.12 eV/Å. Atoms tagged 0 stayed where the potentials put them, and those tagged 2 moved as one body. The undoped stacks' and crystalline oxides' values were calculated beforehand in the DFT code, with the same PAW files. A threshold shift is the vacuum step of a blank, which is the same stack with a layer of HfO₂, less this stack's. The blank's layer has as many cations as this one. What HSE06 adds to the blank is taken from a blank with eight. No cell was tested for whether bonds still join the silica to the hafnia.", "check_against_measurements": "At this dose the method failed its check. With La, Al and Y, mean shifts from the blank were 0.37 V off, where predicting no shift gives 0.29, though the three came out in the measured order. From the stack with no layer, which wasn't the check's zero, they were 0.20 V off. The measured values were interpolated or scaled from other doses, and the other elements and quantities are unchecked at this one. Measured with Mg alone, in other stacks: −0.2 V (Ritzenthaler et al., ICICDT 2015) and −0.5 V (Sato et al., VLSI Symposium 2008), both at unknown doses. No measured shift was compared for Nb.", "limits": "There is no silicon channel, gate metal or fixed charge, and the layer was put at the interface by hand. The potentials have no explicit long-range electrostatics. PET-MAD's energies favour large dipoles more than r²SCAN's do, so it probably exaggerates differences between layers. The slab's free faces can set its gap. The melt's height is fixed by an assumed volume for each oxide, which the added thickness mostly repeats.", "note": "This is one small glass. Its step scatters from glass to glass by 0.6 to 1.2 V, depending on the layer, so only the mean of many is a prediction. A state's shares are as the DFT code divides it among the atoms, and another division would give other shares.", "zero_of_the_shifts": "The blank only adds HfO₂ to HfO₂, which should shift nothing, yet its vacuum step lies 0.41 ± 0.05 V from that of the stack with no layer, for an unknown cause. So the zero of these shifts is unsure by about that much, and those from the blank were mostly more negative than the measured ones. This layer's mean shift is negative from the blank and positive from the stack with no layer, so the calculation doesn't show which way it moves a threshold.", "threshold_shift_of_all_cells_V": {"mean": -0.16, "standard_error": 0.075, "cells": 128, "mean_from_the_stack_with_no_layer": 0.25}, "r2SCAN": {"vacuum_step_hafnia_less_silica_eV": -1.266, "slab_gap_eV": 3.148, "highest_filled_state_shares": {"O": 0.93, "Si": 0.0, "Hf": 0.03, "Nb": 0.04, "Mg": 0.0}, "lowest_empty_state_shares": {"O": 0.3, "Si": 0.0, "Hf": 0.06, "Nb": 0.64, "Mg": 0.0}, "threshold_shift_V": -0.985, "largest_force_left_eV_per_angstrom": 0.114, "dopants": {"Mg": {"effective_coordination_number": 4.44, "oxygen_bond_angstrom": 2.062, "share_of_its_oxygens_on_Si": 0.17, "share_of_its_oxygens_on_Hf": 0.54}, "Nb": {"effective_coordination_number": 4.8, "oxygen_bond_angstrom": 1.933, "share_of_its_oxygens_on_Si": 0.15, "share_of_its_oxygens_on_Hf": 0.56}}, "Si_O_Si_bridges": 46, "oxygens_on_one_Si": 5, "O_O_bonds": 0}, "structure_from_the_learned_potentials": {"cell_angstrom": [10.5, 10.5, 30.0], "elements": "O O O O O Si Si Si Si O Si Si O O O O O O O O Si Si O O Si Si O O O O Si O O Si Si O O Si O O Si Si Si Si O Si O O O O O O Si Si O O O Si O O O O O Si O O O O O Si O O Hf O Hf Hf Hf Hf O O O O O O O O O O O Hf O O O O O O O O O O O O O O Hf Hf Hf O O O O O Hf Hf Hf O O O O O Hf Hf Hf Hf Hf Hf O Hf O Hf Hf O O O O O Hf Hf O O Hf O O O Nb Nb O O O Mg O Mg Nb O O O O Mg O O Nb Mg O O O Nb O Mg O Mg O O O O O O Nb", "tags": "011010011110010011100101011000111100001111111011100001110000000000111001221111211121211221222121121212211212212121211212122122221122111121222112111111111111111111111111111111111", "positions_angstrom": [[1.5, 6.109, 8.63], [10.085, 2.003, 11.87], [0.13, 9.846, 11.826], [9.453, 1.032, 5.303], [10.112, 7.173, 12.078], [4.208, 8.184, 6.308], [9.647, 2.476, 6.098], [8.846, 6.113, 11.379], [0.587, 8.306, 11.494], [3.683, 9.455, 10.499], [7.707, 4.044, 9.57], [3.072, 6.487, 8.496], [7.533, 4.379, 7.999], [9.491, 4.645, 12.182], [8.498, 3.562, 5.684], [2.8, 2.696, 7.622], [2.253, 1.542, 9.959], [1.237, 3.754, 10.852], [4.591, 3.607, 14.416], [9.347, 2.106, 7.661], [7.524, 4.675, 6.412], [10.146, 3.493, 11.168], [7.769, 8.031, 7.741], [4.069, 3.119, 10.878], [6.704, 9.218, 7.771], [0.185, 6.961, 8.978], [7.667, 7.053, 12.146], [3.265, 4.152, 5.537], [8.193, 6.123, 6.028], [9.105, 8.671, 5.501], [2.491, 2.716, 11.08], [6.224, 2.902, 12.487], [9.226, 0.486, 9.819], [5.572, 2.454, 11.06], [9.963, 10.041, 5.814], [0.976, 9.902, 5.295], [5.645, 8.907, 6.586], [2.952, 1.328, 8.486], [5.502, 0.815, 11.067], [6.369, 2.967, 17.102], [6.142, 6.935, 12.646], [3.562, 7.969, 11.124], [9.558, 0.51, 11.406], [5.916, 4.088, 13.578], [9.596, 6.198, 9.87], [2.338, 2.895, 6.065], [8.2, 0.31, 12.289], [3.528, 6.788, 10.028], [7.539, 5.241, 10.62], [3.351, 7.867, 7.661], [0.69, 3.065, 5.933], [9.98, 10.101, 7.436], [4.397, 5.188, 6.176], [4.956, 10.285, 9.927], [5.973, 9.225, 9.247], [7.16, 4.32, 14.576], [5.934, 4.643, 5.972], [2.359, 10.478, 5.91], [3.961, 5.355, 7.744], [3.424, 9.337, 5.488], [2.252, 0.192, 7.542], [2.692, 1.472, 5.315], [4.458, 0.77, 8.75], [8.807, 7.499, 6.634], [10.143, 7.243, 7.498], [4.354, 6.725, 5.561], [0.687, 8.24, 9.865], [9.197, 3.42, 9.871], [6.55, 2.926, 9.873], [9.003, 0.622, 8.218], [7.481, 0.161, 7.788], [2.169, 7.997, 12.088], [4.035, 4.987, 24.277], [5.185, 3.236, 24.701], [8.147, 8.557, 20.515], [5.497, 3.247, 19.37], [0.231, 6.681, 19.35], [8.347, 8.639, 16.863], [10.435, 3.246, 24.705], [6.672, 8.49, 19.045], [3.644, 2.291, 18.785], [1.621, 3.274, 20.941], [2.743, 3.244, 24.652], [9.3, 6.879, 20.846], [5.506, 4.987, 22.888], [1.138, 3.293, 17.681], [9.334, 10.308, 20.116], [5.505, 8.489, 22.885], [10.432, 10.245, 24.7], [5.231, 9.986, 18.55], [7.99, 10.243, 24.651], [8.032, 8.493, 22.694], [5.506, 1.49, 22.882], [3.679, 7.674, 15.564], [2.741, 10.241, 24.648], [1.787, 10.229, 21.18], [9.93, 4.78, 19.697], [2.785, 1.496, 22.693], [10.362, 8.899, 16.762], [2.783, 8.494, 22.688], [4.085, 8.161, 18.645], [5.182, 10.24, 24.698], [5.18, 6.738, 24.7], [7.06, 3.233, 20.921], [5.507, 6.7, 19.337], [1.371, 10.246, 23.175], [2.831, 1.497, 20.602], [8.034, 4.992, 22.696], [10.431, 6.742, 24.701], [4.094, 6.8, 20.797], [7.989, 6.746, 24.651], [4.263, 3.187, 20.954], [6.624, 3.24, 23.176], [7.923, 1.273, 20.5], [1.374, 3.246, 23.177], [4.413, 4.94, 19.093], [6.81, 6.728, 20.985], [8.035, 1.495, 22.694], [6.906, 10.154, 21.116], [7.992, 3.243, 24.652], [2.959, 5.032, 20.542], [4.033, 8.489, 24.274], [9.284, 8.492, 24.279], [8.191, 5.122, 20.581], [6.62, 6.739, 23.176], [9.287, 4.992, 24.28], [2.739, 6.744, 24.644], [4.038, 1.489, 24.276], [1.557, 6.767, 21.037], [8.217, 2.137, 17.181], [6.622, 10.241, 23.175], [0.255, 8.494, 22.889], [0.55, 3.807, 14.702], [8.963, 2.335, 19.041], [1.284, 8.644, 19.099], [4.056, 10.29, 20.153], [9.287, 1.495, 24.28], [2.829, 8.551, 20.514], [0.257, 1.498, 22.889], [2.784, 4.989, 22.691], [1.369, 6.743, 23.172], [9.24, 8.212, 18.753], [4.019, 0.414, 17.138], [0.255, 4.994, 22.887], [0.062, 9.946, 18.292], [2.467, 1.544, 17.378], [8.605, 1.794, 15.046], [1.346, 1.164, 19.14], [5.562, 5.437, 12.772], [3.182, 6.424, 17.31], [5.227, 6.212, 17.104], [2.53, 6.829, 14.262], [7.687, 0.423, 14.138], [6.0, 0.815, 14.648], [2.132, 5.439, 15.824], [2.402, 2.436, 12.717], [9.067, 3.921, 16.512], [4.981, 2.097, 15.76], [4.92, 7.765, 11.963], [7.484, 6.933, 16.353], [0.514, 4.639, 16.592], [0.293, 3.008, 19.461], [6.121, 7.629, 14.122], [8.635, 0.154, 17.51], [2.921, 2.524, 15.818], [5.55, 7.672, 15.885], [10.361, 6.18, 17.319], [7.109, 4.981, 16.692], [8.268, 9.41, 14.943], [9.036, 3.681, 14.346], [2.009, 5.729, 18.806], [2.65, 5.211, 13.24], [6.361, 1.245, 19.109], [6.139, 9.249, 16.692], [6.954, 5.043, 18.957], [1.009, 0.501, 16.879], [2.482, 3.692, 14.155]]}, "structure_after_r2SCAN": {"cell_angstrom": [10.5, 10.5, 30.0], "elements": "O O O O O Si Si Si Si O Si Si O O O O O O O O Si Si O O Si Si O O O O Si O O Si Si O O Si O O Si Si Si Si O Si O O O O O O Si Si O O O Si O O O O O Si O O O O O Si O O Hf O Hf Hf Hf Hf O O O O O O O O O O O Hf O O O O O O O O O O O O O O Hf Hf Hf O O O O O Hf Hf Hf O O O O O Hf Hf Hf Hf Hf Hf O Hf O Hf Hf O O O O O Hf Hf O O Hf O O O Nb Nb O O O Mg O Mg Nb O O O O Mg O O Nb Mg O O O Nb O Mg O Mg O O O O O O Nb", "tags": "011010011110010011100101011000111100001111111011100001110000000000111001221111211121211221222121121212211212212121211212122122221122111121222112111111111111111111111111111111111", "positions_angstrom": [[1.5, 6.109, 8.63], [10.12, 1.992, 11.844], [0.186, 9.837, 11.815], [9.453, 1.032, 5.303], [10.158, 7.145, 12.061], [4.208, 8.184, 6.308], [9.647, 2.476, 6.098], [8.889, 6.078, 11.344], [0.617, 8.291, 11.485], [3.67, 9.443, 10.481], [7.743, 3.998, 9.552], [3.072, 6.487, 8.496], [7.533, 4.379, 7.999], [9.548, 4.628, 12.136], [8.498, 3.562, 5.684], [2.8, 2.696, 7.622], [2.248, 1.513, 9.95], [1.286, 3.741, 10.814], [4.678, 3.593, 14.335], [9.347, 2.106, 7.661], [7.524, 4.675, 6.412], [10.199, 3.476, 11.127], [7.769, 8.031, 7.741], [4.111, 3.086, 10.797], [6.704, 9.218, 7.771], [0.196, 6.97, 8.97], [7.709, 7.064, 12.026], [3.265, 4.152, 5.537], [8.193, 6.123, 6.028], [9.105, 8.671, 5.501], [2.535, 2.698, 11.043], [6.277, 2.882, 12.401], [9.278, 0.473, 9.799], [5.605, 2.413, 10.997], [9.963, 10.041, 5.814], [0.976, 9.902, 5.295], [5.645, 8.907, 6.586], [2.952, 1.328, 8.486], [5.517, 0.778, 11.051], [6.442, 2.847, 16.95], [6.196, 6.929, 12.545], [3.582, 7.956, 11.096], [9.613, 0.494, 11.378], [5.998, 4.064, 13.49], [9.61, 6.19, 9.843], [2.338, 2.895, 6.065], [8.237, 0.26, 12.204], [3.537, 6.766, 10.02], [7.575, 5.186, 10.606], [3.351, 7.867, 7.661], [0.69, 3.065, 5.933], [9.98, 10.101, 7.436], [4.397, 5.188, 6.176], [4.948, 10.267, 9.913], [5.967, 9.207, 9.24], [7.261, 4.25, 14.469], [5.934, 4.643, 5.972], [2.359, 10.478, 5.91], [3.961, 5.355, 7.744], [3.424, 9.337, 5.488], [2.252, 0.192, 7.542], [2.692, 1.472, 5.315], [4.458, 0.77, 8.75], [8.807, 7.499, 6.634], [10.143, 7.243, 7.498], [4.354, 6.725, 5.561], [0.71, 8.241, 9.857], [9.249, 3.406, 9.833], [6.608, 2.852, 9.818], [9.003, 0.622, 8.218], [7.481, 0.161, 7.788], [2.204, 7.96, 12.081], [4.197, 4.814, 24.056], [5.347, 3.063, 24.481], [8.31, 8.39, 20.311], [5.639, 3.088, 19.171], [0.375, 6.521, 19.15], [8.421, 8.5, 16.743], [10.596, 3.073, 24.485], [6.884, 8.323, 18.783], [3.777, 2.146, 18.597], [1.761, 3.105, 20.731], [2.904, 3.071, 24.432], [9.45, 6.7, 20.641], [5.667, 4.814, 22.667], [1.24, 3.063, 17.48], [9.485, 10.136, 19.945], [5.666, 8.316, 22.665], [10.593, 10.072, 24.48], [5.402, 9.859, 18.37], [8.151, 10.07, 24.43], [8.193, 8.32, 22.473], [5.668, 1.318, 22.662], [3.748, 7.509, 15.43], [2.902, 10.068, 24.428], [1.933, 10.052, 20.954], [10.079, 4.61, 19.478], [2.946, 1.323, 22.472], [10.45, 8.732, 16.544], [2.944, 8.322, 22.468], [4.268, 8.028, 18.464], [5.344, 10.067, 24.477], [5.341, 6.565, 24.48], [7.199, 3.07, 20.717], [5.654, 6.543, 19.131], [1.532, 10.073, 22.954], [2.976, 1.321, 20.388], [8.195, 4.819, 22.475], [10.592, 6.569, 24.481], [4.24, 6.63, 20.582], [8.15, 6.573, 24.431], [4.406, 3.017, 20.758], [6.785, 3.067, 22.955], [8.085, 1.092, 20.31], [1.535, 3.073, 22.957], [4.564, 4.78, 18.905], [6.962, 6.569, 20.765], [8.196, 1.322, 22.474], [7.034, 9.976, 20.883], [8.154, 3.07, 24.432], [3.099, 4.852, 20.328], [4.194, 8.316, 24.053], [9.445, 8.32, 24.058], [8.337, 4.95, 20.359], [6.781, 6.566, 22.956], [9.448, 4.819, 24.059], [2.9, 6.572, 24.424], [4.2, 1.316, 24.056], [1.716, 6.586, 20.808], [8.294, 1.996, 17.058], [6.783, 10.068, 22.955], [0.416, 8.322, 22.668], [0.622, 3.709, 14.578], [9.1, 2.192, 18.888], [1.462, 8.448, 18.865], [4.212, 10.146, 19.961], [9.448, 1.322, 24.06], [2.993, 8.392, 20.291], [0.418, 1.325, 22.669], [2.946, 4.816, 22.47], [1.53, 6.57, 22.952], [9.422, 8.05, 18.573], [4.193, 0.287, 16.972], [0.416, 4.821, 22.666], [0.228, 9.759, 18.065], [2.604, 1.372, 17.184], [8.657, 1.661, 14.948], [1.479, 0.982, 18.921], [5.638, 5.432, 12.72], [3.311, 6.196, 17.098], [5.331, 6.042, 16.917], [2.565, 6.79, 14.073], [7.736, 0.292, 14.045], [6.039, 0.686, 14.506], [2.259, 5.239, 15.65], [2.469, 2.378, 12.656], [9.168, 3.769, 16.401], [5.083, 1.997, 15.604], [4.965, 7.756, 11.885], [7.549, 6.819, 16.18], [0.617, 4.478, 16.468], [0.436, 2.832, 19.265], [6.202, 7.652, 14.0], [8.8, 0.02, 17.362], [3.04, 2.399, 15.663], [5.622, 7.556, 15.747], [10.476, 6.056, 17.115], [7.196, 4.858, 16.531], [8.353, 9.286, 14.833], [9.119, 3.547, 14.251], [2.118, 5.491, 18.565], [2.759, 5.151, 13.086], [6.555, 1.093, 18.868], [6.232, 9.142, 16.52], [7.106, 4.898, 18.737], [1.246, 0.221, 16.652], [2.587, 3.67, 14.067]]}, "run_times": ["melt and quench of 2 cells with the learned potential PET-MAD, 64 runs (177 atoms): 2,523 to 6,088 s each on 4 vCPUs (AMD EPYC, Intel Xeon).", "r²SCAN relaxation, 128 runs (177 atoms): 108 to 919 s each on 16 vCPUs (AMD EPYC, Intel Xeon).", "HSE06 single point, 4 runs (177 atoms): 481 to 632 s each on 16 vCPUs (AMD EPYC)."]}